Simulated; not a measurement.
{"formula": "Sr3GeO5", "space_group": "P4/ncc", "property": "band gap under pressure", "method": {"name": "r²SCAN, from cells of slightly less and more volume with the shape and atoms relaxed, at 0 K", "program": "dft", "known_error": "In our tests of r²SCAN on nine mostly stiff crystals without moments, the gap's dE/d ln V was on average 1.0 eV from the measured one and its dE/dP 7 meV per GPa, though a soft crystal's error per GPa can be many times that."}, "notes": ["The remaining notes are on the crystal's structure and ground state.", "The gap in r²SCAN is typically 20 to 30% too narrow, by our tests."], "caution": "Some of these results are doubtful; see the notes after them.", "values": {"gap_slope_with_pressure_meV_per_GPa": null, "gap_slope_with_log_volume_eV": null, "least_direct_gap_slope_with_log_volume_eV": null, "hydrostatic_bulk_modulus_GPa": 46.9}, "structure": {"origin_choice": 2, "cell": {"a": 7.074, "c": 11.116}, "sites": [["Sr", "4c", 0.25, 0.25, 0.0114], ["Sr", "8f", 0.0558, 0.9442, 0.25], ["Ge", "4b", 0.75, 0.25, 0], ["O", "4c", 0.25, 0.25, 0.2921], ["O", "16g", 0.0755, 0.663, 0.4023]], "relaxed_in": "r²SCAN", "starting_structure": "a calculated one from the Alexandria database"}, "ground_state": {"method": "r²SCAN", "program": "dft", "energy_above_hull_meV_per_atom": 6, "band_gap_eV": 3.67, "magnetic_order": "none"}, "notes_on_the_results": {"notes": ["With 2% less and more volume (steps of 0.02 in ln V), and the shape and atoms relaxed, the pressure changes by +1.00 and −0.88 GPa, which is a bulk modulus of 46.9 GPa. Each 1% of volume changes a by 0.53% and c by −0.06%.", "The r²SCAN gap changes by +28 meV when squeezed and by −46 meV when stretched. Those make no single slope. The squeezed side alone gives a dE/d ln V of −1.38 eV and the stretched side −2.29, and neither counts as a result.", "The least direct gap changes by +28 meV when squeezed and by −46 meV when stretched. Those make no single slope. The squeezed side alone gives a dE/d ln V of −1.38 eV and the stretched side −2.29, and neither counts as a result."]}, "run_times": {"this_property": ["r²SCAN relaxation in a fixed cell, 5 runs (36 atoms, 72 k-points): from 20 s (2 steps) to 34 s (3 steps) on 16 vCPUs (AMD EPYC), summing to 2.4 min.", "r²SCAN single point with band energies, 3 runs (36 atoms, 16 k-points, bands at 21 k-points): 11 to 15 s each on 16 vCPUs (AMD EPYC), summing to 40 s.", "Together these used 49 vCPU-minutes."]}}